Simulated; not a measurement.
{"formula": "Ba2V(BO3)2", "space_group": "C2/m", "property": "Bader charges", "method": {"name": "r²SCAN+U (U = 1 eV on V), with Bader's analysis of the density", "program": "our DFT code", "known_error": "In our tests on over 100 crystals, our DFT code's and VASP's mean charges of an element differed by 0.01 e in the median, and by about 0.3 e at most, in perchlorates, where our DFT code's match a calculation with all the electrons."}, "notes": ["A Bader charge is not an oxidation state: in a salt it's usually smaller, and in an alloy it also counts how the atoms share the space.", "Our own script averages the atoms' charges, and gives any maximum of the density on a bond between two like atoms of a non-metal or metalloid to those atoms.", "The remaining notes are on the crystal's structure and ground state.", "In our tests on oxides, the gap in r²SCAN with a U missed measured ones by 0.5 eV on average, and was about as often too wide as too narrow.", "r²SCAN+U can choose the wrong magnetic order, or give one to a crystal that really has none."], "caution": "The crystal's structure or ground state is in some doubt; see the notes after the results.", "structure": {"cell": {"a": 9.407, "b": 5.352, "c": 6.343, "beta": 118.47}, "sites": [["Ba", "4i", 0.2168, 0, 0.6785], ["V", "2a", 0, 0, 0], ["B", "4i", 0.4232, 0, 0.2323], ["O", "4i", 0.2654, 0, 0.1912], ["O", "8j", 0.0033, 0.2767, 0.2511]], "relaxed_in": "r²SCAN+U (U = 1 eV on V)", "starting_structure": "a calculated one from the Open Quantum Materials Database"}, "values": {"mean_charges_e": {"Ba": 1.6, "V": 1.57, "B": 2.39, "O": -1.59}, "mean_basin_volumes_Å3": {"Ba": 21.9, "V": 10.2, "B": 1.6, "O": 13.9}}, "ground_state": {"method": "r²SCAN+U", "program": "our DFT code", "energy_above_hull_meV_per_atom": 0, "magnetic_order": "antiferromagnetic"}, "notes_on_the_results": {"notes": ["The remaining notes are on the crystal's structure and ground state.", "The lowest calculated mixture of competing phases rests on the fitted energy of V, with which that metal's compounds are usually off by 0.1 eV for each of its atoms, and seldom by over 0.3. Alloys and other metal-rich compounds of V are left out in r²SCAN+U, and one of them might lower the mixture."]}, "run_times": {"this_property": ["Our DFT code, r²SCAN+U single point with Bader charges (22 atoms, 144 k-points, spin-polarised): 36 s on 16 vCPUs (AMD EPYC)."]}}